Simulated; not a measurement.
{"formula": "Ca2MnGaS5", "space_group": "Cmc2_1", "property": "lattice thermal conductivity", "of": {"temperature_K": 300}, "method": {"name": "the phonons' Boltzmann equation with three-phonon, four-phonon and isotope scattering but none by spins, and wave-like tunnelling between branches, on forces from r²SCAN", "program": "The DFT code, phono3py 4.13 and FourPhonon 1.3, with our own scripts for the force constants", "known_error": "In our test of r²SCAN near 300 K on 44 crystals that are bonded in three dimensions, it lay typically 13% above single crystals' measured values and 50% above polycrystals', and one in ten was off by a factor of 2. None of those was a metal or a magnet, or held hydrogen."}, "notes": ["The crystal is taken as perfectly ordered, and any mixing of its elements on one kind of site, as in a solid solution, would usually lower the conductivity, and greatly if their masses differ widely.", "The conductivity is a mean over directions, for the perfect lattice as it is at 0 K, whether or not that survives to this temperature.", "The force constants were fitted to the forces in 40 randomly displaced supercells, without the long-range forces of Born charges, for which the crystal's gap in r²SCAN is too narrow.", "The strongest bonds set the cubic forces' share, which says little of a loosely held atom.", "The carriers' medians are weighted by the heat that each mode carries, and that of the free path needn't be the product of the other two. These medians follow whichever modes still carry the heat, so more scattering can raise them.", "The carriers' speed along a direction is only its part that way, and the figures that name no direction are of the mean.", "Branches are counted from the lowest at each wavevector.", "The phonons' mesh has 390 wavevectors, and a listed mode's share of the heat is that of all its equivalent wavevectors together. The modes nearest Γ also stand for the longer waves that the mesh misses, so their shares, and those of the lowest frequencies, depend on the mesh.", "Tunnelling between branches is in the conductivity, and is left out of the shares of the heat and of the medians.", "An element's sites are numbered in the order in which the structure lists them.", "The heat capacity and the diffusivity too are the vibrations' alone.", "Wavevectors q are in the reciprocal axes of the conventional cell. After ≡ comes the shortest equivalent one.", "The remaining notes are on the crystal's structure and ground state.", "r²SCAN can choose the wrong magnetic order, or give one to a crystal that really has none."], "caution": "The crystal's structure or ground state is in some doubt; see the notes after the results.", "values": {"conductivity_W_per_m_K": 2.4, "conductivity_by_axis_W_per_m_K": {"a": 4.6, "b": 1.2, "c": 1.5}, "isotopically_pure_conductivity_W_per_m_K": 2.5, "conductivity_in_100_nm_grains_W_per_m_K": 2.0, "conductivity_by_axis_within_one_100_nm_grain_W_per_m_K": {"a": 3.9, "b": 0.98, "c": 1.1}, "frequency_below_which_heat_is_carried_in_100_nm_grains_cm-1": {"50%": 77, "90%": 177}, "percent_of_heat_by_the_lowest_three_branches_in_100_nm_grains": 42, "lattice_thermal_diffusivity_mm2_per_s": 1.3, "isochoric_heat_capacity_MJ_per_m3_K": 1.81, "heat_carriers": {"median_free_path_nm": 10, "median_speed_km_per_s": 2.1, "median_lifetime_ps": 4.8, "percent_of_heat_capacity_that_carries_half_the_heat": 2.1}, "heat_carriers_along_the_best_direction": {"median_speed_km_per_s": 1.9, "median_lifetime_ps": 3.8, "percent_of_heat_capacity_that_carries_half_the_heat": 2.9}, "heat_carriers_along_the_worst_direction": {"median_speed_km_per_s": 1.6, "median_lifetime_ps": 8.4, "percent_of_heat_capacity_that_carries_half_the_heat": 0.28}, "frequency_below_which_heat_is_carried_cm-1": {"50%": 65, "90%": 163}, "percent_of_heat_by_frequency_cm-1": {"0 to 25": 10, "25 to 50": 27, "50 to 75": 20, "75 to 100": 14, "100 to 125": 9, "125 to 150": 7, "150 to 175": 3, "175 to 200": 2, "200 to 225": 1, "225 to 250": 1, "over 250": 4}, "percent_of_heat_by_branch": {"1": 16, "2": 18, "3": 15, "4": 8, "5": 4, "6": 3, "7 to 54": 35}, "modes_that_carry_the_most_heat": [{"branch": 3, "at": "q = (1/13, 0, 0)", "equivalent_wavevectors": 2, "frequency_cm-1": 42, "speed_km_per_s": 5.7, "lifetime_ps": 17, "percent_of_heat": 3.0}, {"branch": 4, "at": "q = (1/13, 1/3, 1/5)", "equivalent_wavevectors": 8, "frequency_cm-1": 58, "speed_km_per_s": 4.3, "lifetime_ps": 8.2, "percent_of_heat": 2.4}, {"branch": 2, "at": "q = (1/13, 0, 1/5)", "equivalent_wavevectors": 4, "frequency_cm-1": 29, "speed_km_per_s": 3.1, "lifetime_ps": 24, "percent_of_heat": 2.0}, {"branch": 2, "at": "q = (1/13, 1/3, 1/5)", "equivalent_wavevectors": 8, "frequency_cm-1": 34, "speed_km_per_s": 2.8, "lifetime_ps": 16, "percent_of_heat": 1.9}, {"branch": 3, "at": "q = (0, 0, 1/5)", "equivalent_wavevectors": 2, "frequency_cm-1": 27, "speed_km_per_s": 4.6, "lifetime_ps": 21, "percent_of_heat": 1.9}, {"branch": 2, "at": "q = (0, 1/3, 0)", "equivalent_wavevectors": 2, "frequency_cm-1": 19, "speed_km_per_s": 3.0, "lifetime_ps": 40, "percent_of_heat": 1.8}, {"branch": 2, "at": "q = (0, 1/3, 1/5)", "equivalent_wavevectors": 4, "frequency_cm-1": 27, "speed_km_per_s": 3.0, "lifetime_ps": 21, "percent_of_heat": 1.6}, {"branch": 1, "at": "q = (1/13, 0, 0)", "equivalent_wavevectors": 2, "frequency_cm-1": 21, "speed_km_per_s": 3.0, "lifetime_ps": 30, "percent_of_heat": 1.6}], "heat_capacity_weighted_anharmonic_linewidth_percent_of_frequency": 2.1, "cubic_forces_at_classical_thermal_displacements_percent_of_harmonic": 19, "four_phonon_percent_of_heat_carrying_phonons_scattering": 7, "tunnelling_percent_of_conductivity": 10}, "structure": {"cell": {"a": 3.682, "b": 17.258, "c": 11.84}, "sites": [["Ca", "4a", 0, 0.1012, 0], ["Ca", "4a", 0, 0.1214, 0.3445], ["Mn", "4a", 0, 0.2275, 0.6116], ["Ga", "4a", 0, 0.4301, 0.2042], ["S", "4a", 0, 0.054, 0.5923], ["S", "4a", 0, 0.2713, 0.977], ["S", "4a", 0, 0.2986, 0.2399], ["S", "4a", 0, 0.365, 0.6639], ["S", "4a", 0, 0.4891, 0.3711]], "relaxed_in": "r²SCAN", "starting_structure": "a calculated one from the Alexandria database"}, "ground_state": {"method": "r²SCAN", "program": "dft", "energy_above_hull_meV_per_atom": 70, "magnetic_order": "antiferromagnetic"}, "notes_on_the_results": {"notes": ["The forces are those of the antiferromagnetic state that was calculated, at 0 K. Its spins then have less symmetry than the crystal, so the fit averages the force constants over their domains, and misses the harmonic forces by 2.2%. Heat that the spins carry is left out, and so is their scattering of phonons. That scattering would lower the lattice's part, above all where the spins are disordered. In our test at 300 K, MnF₂, MnO and MnTe, and NiO and Fe₂O₃ with a U, came out at 0.7 to 1.4 times their measured conductivities, but Cr₂O₃ at 3.4 times.", "The conductivity would be 8% higher without four-phonon scattering, and 4% lower in the relaxation-time approximation.", "Our own correction for the longest sound waves, which phono3py's mesh samples poorly, gives 10% of the conductivity.", "The grains' walls are taken to scatter every phonon. The conductivity in grains includes 0.25 W/(m K) of tunnelling, which was calculated again with the walls' scattering added to the modes' widths. The values by axis within one grain include tunnelling.", "Tunnelling isn't calculated again for the mean values without four-phonon scattering and with one isotope of each element, but is held at 0.25 W/(m K).", "By the fitted force constants, the lowest optical mode at Γ is 52 cm⁻¹, moving the atoms mostly along b, with 42% of its kinetic energy on S (12% on S3), 25% on Ga, 20% on Mn and 13% on Ca (12% on Ca1); and the lowest mode of the waves that double the cell, at the zone-boundary point q = (1, 0, 0) ≡ (0, 1, 0), is 28 cm⁻¹, with 39% of its kinetic energy on S (12% on S4 and 11% on S5), 34% on Ca (22% on Ca1 and 12% on Ca2) and 26% on Ga. Under 40 cm⁻¹ the fit can be off by tens of cm⁻¹, and can hide a weak instability. A mode can be low because its atoms are heavy, so these shares needn't show which atom is held most loosely.", "A separate calculation of its harmonic spectrum, by frozen waves, found no imaginary mode at its own wavevectors.", "The remaining notes are on the crystal's structure and ground state.", "Calculated moments can open a gap as narrow as this crystal's in one that is really a metal, as r²SCAN's do in TaSe₂, though a real gap may also be wider."]}, "run_times": {"this_property": ["Drawing of randomly displaced supercells: 2 s on 4 vCPUs (AMD EPYC).", "r²SCAN single point, 42 runs (spin-polarised): from 71 s (144 atoms, 6 k-points) to 11 min (180 atoms, 12 k-points) on 16 vCPUs, summing to 3.6 h.", "r²SCAN single point, 2 runs (180 atoms, 18 k-points, spin-polarised): 6.1 to 6.3 min each on 32 vCPUs (Intel Xeon).", "phono3py and FourPhonon, phonon Boltzmann transport with three-phonon scattering and randomly sampled four-phonon processes, after a fit of force constants to given forces (18 atoms, 390 three-phonon q-points): 4.8 min on 16 vCPUs (AMD EPYC).", "Together these used 65 vCPU-hours."]}}